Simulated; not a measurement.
{"series": "Capture at the levels of Os_Zr in monoclinic ZrO₂", "what_changes": "the charge", "about": "These values are gathered from the members' own records, and the series may have further members that aren't given here. A pair of members is compared in the methods that have both. The methods disagree on it if two put it in opposite orders, each by more than any stated margin, and it's otherwise too close to tell if one is within that margin. Signs are counted likewise. A percentage is null where the mean size is within the margin. Agreement between methods doesn't show that they're right.", "quantities": [{"quantity": "the level above the valence band, in eV", "methods_and_checks": ["DFT, in supercells of 120 to 224 sites, with the screened hybrid HSE06, r²SCAN with 1/ε∞ of exact exchange (DD-r²SCAN), the middle-range hybrid HISS and plain r²SCAN. Each has its own band edges and its own curves, along the line between the two charges' minima. A small v is a vacancy. HSE06's levels passed their lab check, missing 55 measured ones, mostly in Si, Ge and GaN, by 0.13 eV on average (10% of the gap), while HISS's and r²SCAN's failed it. HSE06's differences within a host missed by 0.14 eV, nearly their own mean size, its only three in oxides were about 0.4 eV too shallow, and no gate oxide or silicon nitride was checked."], "members": [{"member": "(+3/+2)", "note": "Its own record has further notes.", "HSE06": 0.68, "DD-r²SCAN": 0.88, "HISS": 0.82, "r²SCAN": 0.22}, {"member": "(+2/+1)", "note": "Its own record has further notes.", "HSE06": 1.37, "DD-r²SCAN": 1.59, "HISS": 1.58, "r²SCAN": 0.94}, {"member": "(+1/0)", "HSE06": 2.77, "DD-r²SCAN": 3.13, "HISS": 3.15, "r²SCAN": 2.2}, {"member": "(0/-1)", "HSE06": 3.56, "DD-r²SCAN": 3.93, "HISS": 4.09, "r²SCAN": 2.88}, {"member": "(-1/-2)", "note": "Its own record has further notes.", "HSE06": 4.41, "DD-r²SCAN": 4.9, "HISS": 5.23, "r²SCAN": 3.62}], "agreement": {"margin": 0.03, "all methods": {"on_each_member's_sign": {"agree": 5, "disagree": 0}, "on_each_pair's_order": {"agree": 10, "disagree": 0}}, "DD-r²SCAN against HSE06": {"on_each_member's_sign": {"agree": 5, "disagree": 0}, "on_each_pair's_order": {"agree": 10, "disagree": 0}, "mean_difference": 0.328, "mean_absolute_difference_as_percent_of_the_mean_size": 12.8, "mean_absolute_difference_in_changes_between_members_as_percent_of_their_mean_size": 7.6}, "HISS against HSE06": {"on_each_member's_sign": {"agree": 5, "disagree": 0}, "on_each_pair's_order": {"agree": 10, "disagree": 0}, "mean_difference": 0.416, "mean_absolute_difference_as_percent_of_the_mean_size": 16.3, "mean_absolute_difference_in_changes_between_members_as_percent_of_their_mean_size": 17.4}, "r²SCAN against HSE06": {"on_each_member's_sign": {"agree": 5, "disagree": 0}, "on_each_pair's_order": {"agree": 10, "disagree": 0}, "mean_difference": -0.586, "mean_absolute_difference_as_percent_of_the_mean_size": 22.9, "mean_absolute_difference_in_changes_between_members_as_percent_of_their_mean_size": 9.7}}}, {"quantity": "the mean of the two charges' relaxation energies, in eV", "methods_and_checks": ["DFT, in supercells of 120 to 224 sites, with the screened hybrid HSE06, r²SCAN with 1/ε∞ of exact exchange (DD-r²SCAN), the middle-range hybrid HISS and plain r²SCAN. Each has its own band edges and its own curves, along the line between the two charges' minima. A small v is a vacancy. These missed their lab check: 20 in HSE06, mostly in GaN, were too large by 0.17 eV on average (53% of their mean), as an offset and not a factor, though changes within a host were good to 28%."], "members": [{"member": "(+3/+2)", "note": "Its own record has further notes.", "HSE06": 0.87, "DD-r²SCAN": 0.88, "HISS": 0.97, "r²SCAN": 0.71}, {"member": "(+2/+1)", "note": "Its own record has further notes.", "HSE06": 1.48, "DD-r²SCAN": 1.52, "HISS": 1.65, "r²SCAN": 1.31}, {"member": "(+1/0)", "HSE06": 0.84, "DD-r²SCAN": 0.87, "HISS": 0.93, "r²SCAN": 0.75}, {"member": "(0/-1)", "HSE06": 0.84, "DD-r²SCAN": 0.88, "HISS": 0.93, "r²SCAN": 0.74}, {"member": "(-1/-2)", "note": "Its own record has further notes.", "HSE06": 1.05, "DD-r²SCAN": 1.08, "HISS": 1.11, "r²SCAN": 0.94}], "agreement": {"margin": 0.03, "all methods": {"on_each_member's_sign": {"agree": 5, "disagree": 0}, "on_each_pair's_order": {"agree": 7}}, "DD-r²SCAN against HSE06": {"on_each_member's_sign": {"agree": 5, "disagree": 0}, "on_each_pair's_order": {"agree": 7, "disagree": 0, "too_close_to_tell": 3}, "mean_difference": 0.03, "mean_absolute_difference_as_percent_of_the_mean_size": 3.0, "mean_absolute_difference_in_changes_between_members_as_percent_of_their_mean_size": 4.7}, "HISS against HSE06": {"on_each_member's_sign": {"agree": 5, "disagree": 0}, "on_each_pair's_order": {"agree": 7, "disagree": 0, "too_close_to_tell": 3}, "mean_difference": 0.102, "mean_absolute_difference_as_percent_of_the_mean_size": 10.0, "mean_absolute_difference_in_changes_between_members_as_percent_of_their_mean_size": 15.4}, "r²SCAN against HSE06": {"on_each_member's_sign": {"agree": 5, "disagree": 0}, "on_each_pair's_order": {"agree": 7, "disagree": 0, "too_close_to_tell": 3}, "mean_difference": -0.126, "mean_absolute_difference_as_percent_of_the_mean_size": 12.4, "mean_absolute_difference_in_changes_between_members_as_percent_of_their_mean_size": 14.8}}}, {"quantity": "the classical barrier to capturing an electron, in eV, where the level is in the gap and the curves give one under 2.5", "methods_and_checks": ["DFT, in supercells of 120 to 224 sites, with the screened hybrid HSE06, r²SCAN with 1/ε∞ of exact exchange (DD-r²SCAN), the middle-range hybrid HISS and plain r²SCAN. Each has its own band edges and its own curves, along the line between the two charges' minima. A small v is a vacancy. These missed their lab check: half of 16 in HSE06 were 0.12 to 2.3 eV where the measured activation energy is under 0.09, so a high one doesn't show that the real capture is slow."], "members": [{"member": "(+3/+2)", "note": "Its own record has further notes. HSE06's is over 2.5."}, {"member": "(+2/+1)", "note": "Its own record has further notes. HSE06's, DD-r²SCAN's, HISS's and r²SCAN's rest on an extended curve."}, {"member": "(+1/0)", "note": "HSE06's, DD-r²SCAN's, HISS's and r²SCAN's rest on an extended curve."}, {"member": "(0/-1)"}, {"member": "(-1/-2)", "note": "Its own record has further notes.", "HSE06": 0.0, "DD-r²SCAN": 0.01, "HISS": 0.0, "r²SCAN": 0.05}]}, {"quantity": "the classical barrier to capturing a hole, in eV, where the level is in the gap and the curves give one under 2.5", "methods_and_checks": ["DFT, in supercells of 120 to 224 sites, with the screened hybrid HSE06, r²SCAN with 1/ε∞ of exact exchange (DD-r²SCAN), the middle-range hybrid HISS and plain r²SCAN. Each has its own band edges and its own curves, along the line between the two charges' minima. A small v is a vacancy. These missed their lab check: half of 16 in HSE06 were 0.12 to 2.3 eV where the measured activation energy is under 0.09, so a high one doesn't show that the real capture is slow."], "members": [{"member": "(+3/+2)", "note": "Its own record has further notes.", "HSE06": 0.01, "DD-r²SCAN": 0.0, "HISS": 0.0, "r²SCAN": 0.08}, {"member": "(+2/+1)", "note": "Its own record has further notes. HSE06's, DD-r²SCAN's, HISS's and r²SCAN's rest on an extended curve.", "HSE06": 0.0, "DD-r²SCAN": 0.02, "HISS": 0.0, "r²SCAN": 0.02}, {"member": "(+1/0)"}, {"member": "(0/-1)", "note": "HSE06's and r²SCAN's rest on an extended curve."}, {"member": "(-1/-2)", "note": "Its own record has further notes. HSE06's is over 2.5. r²SCAN's rests on an extended curve."}]}]}